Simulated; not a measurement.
{"formula": "CuFe2Cl8", "space_group": "C2/m", "property": "magnetic ground state among collinear orders", "method": {"name": "r²SCAN+U+rVV10 (U = 2.5 eV on Fe)", "program": "dft", "known_error": "On oxides and halides with a U in our tests, it told rightly whether a magnet has a net moment or is an antiferromagnet in 158 of 184, missed measured ordered moments by 0.3 μB on average, and gave an order to 10 of 11 that really have none. Its competing phases and elements may have used any of our builds. Put on one zero, their energies agreed within 0.13 meV per atom in nine of ten, but about one magnetic run in fifty ended in another state."}, "notes": ["The moments are spins alone, and a site's is that within a sphere whose radius is about 0.4 of its atom's shortest bond.", "A label such as Cl2 counts that element's sites, in the structure's order.", "r²SCAN binds monovalent Cu in halides too weakly against divalent Cu and the metal, by 0.3 to 0.5 eV for each Cu atom in our tests against measurement. So it makes the real CuCl, CuBr and CuI unstable, and halides with less Cu too stable."], "caution": "Some of these results are doubtful; see the notes after them.", "values": {"magnetic_order": "antiferromagnetic", "kind_of_order_is_decided_in_this_method": true, "net_moment_μB_per_formula_unit": 0.0, "site_moments_μB": {"Cu": [0.55, -0.55], "Fe": [3.83, -3.83], "Cl2": [0.18, -0.18], "Cl3": [0.11, -0.11]}, "list_of_orders": [{"order": "the ground state's order (spins opposed in all of the Cu–Fe pairs at 3.20 Å, all at 4.04 Å and all of the Fe–Fe pairs at 4.55 Å)", "energy_meV_per_magnetic_atom": -40}, {"order": "spins opposed in all of the Cu–Fe pairs at 3.20 Å, all at 4.04 Å and half of the Fe–Fe pairs at 4.55 Å", "energy_meV_per_magnetic_atom": -38}, {"order": "Cu opposed to Fe (spins opposed in all of the Cu–Fe pairs at 3.20 Å, all at 4.04 Å and none of the Fe–Fe pairs at 4.55 Å)", "energy_meV_per_magnetic_atom": -36}, {"order": "parallel spins", "energy_meV_per_magnetic_atom": 0}]}, "structure": {"cell": {"a": 12.431, "b": 7.392, "c": 5.943, "beta": 96.36}, "sites": [["Cu", "2a", 0, 0, 0], ["Fe", "4i", 0.1709, 0, 0.624], ["Cl", "4i", 0.1568, 0, 0.2404], ["Cl", "4i", 0.3422, 0, 0.7216], ["Cl", "8j", 0.0862, 0.2316, 0.7647]], "relaxed_in": "r²SCAN+U+rVV10 (U = 2.5 eV on Fe)", "starting_structure": "a calculated one from the Alexandria database"}, "ground_state": {"method": "r²SCAN+U+rVV10", "program": "dft", "energy_above_hull_meV_per_atom": 88}, "notes_on_the_results": {"notes": ["By their coarse meshes of k-points, the list's energies can be several meV off.", "The crystal's relaxation moved far from the starting structure.", "Started from a learned potential's guess instead, DFT relaxes the crystal into another form, with space group C2/m and 25.37 Å³ per atom, which is 19 meV per atom lower. That form is antiferromagnetic, with moments of up to 3.84 μB within atomic spheres.", "Another structure of this formula, one from Alexandria in space group C2/m too but with its atoms arranged differently, lies 19 meV per atom below the crystal.", "Spins are opposed in all of the Cu–Fe pairs at 3.25 Å and in all at 4.06 Å. The spins form alternating (1 0 −1) layers, 2.8 Å apart.", "This is the lowest state found from 24 collinear starts. The list's distances and energies, per Cu or Fe atom, are from rougher runs with fewer k-points, on the structure relaxed from parallel spins. With the two compared states relaxed and with the full k-points, this state lies 46 meV per Cu or Fe atom below parallel spins. The list leaves out further states, from −27 up.", "The crystal has moments on Cu, which has no U, and in our tests on such compounds the gap in r²SCAN+U+rVV10 was typically a third of HSE06's."]}}